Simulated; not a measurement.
{"formula": "LaZn10Al2", "space_group": "Fmmm", "property": "relaxed structure and formation energy", "method": {"name": "r²SCAN", "program": "dft", "known_error": "On alloys and other crystals with few anions or none in our tests, it missed measured formation enthalpies by 0.05 eV per atom and volumes by 1.5% on average. Its competing phases and elements may have used any of our builds. Put on one zero, their energies agreed within 0.13 meV per atom in nine of ten, but about one magnetic run in fifty ended in another state."}, "notes": ["A learned potential took the relaxation's first steps, and DFT finished it. No distortion of lower symmetry was looked for, except any that an order of spins or orbitals brings, so the crystal may be unstable against one.", "The hull is built from a list of measured and predicted phases of these elements, in the same method. Most of those were relaxed by a learned potential and then loosely by DFT, which in a few left the potential's cell as it was.", "The states at the Fermi level are averaged over about 0.1 eV.", "A label such as Zn1 counts that element's sites, in the structure's order.", "The formation energy is relative to double hcp La, hcp Zn and fcc Al.", "Our list of phases has no other structure of this formula, so none was compared."], "values": {"formation_energy_eV_per_atom": -0.202, "energy_above_hull_meV_per_atom": 46, "cohesive_energy_eV_per_atom": 2.19, "band_gap_eV": 0.0, "states_at_fermi_level_per_eV_per_atom": 0.26, "unenhanced_sommerfeld_coefficient_mJ_per_K2_per_mol_of_atoms": 0.6, "density_g_per_cm3": 6.72, "volume_Å3_per_atom": 16.09, "magnetic_order": "none", "dimensions_of_bonding": 3, "is_polar": false, "nearest_neighbours_Å": {"Zn–Zn": 2.53, "Zn–Al": 2.62, "La–Zn": 3.18}, "neighbours": {"La": "16 Zn (4 at 3.18, 8 at 3.32 and 4 at 3.41 Å) and 4 Al at 3.41 Å", "Zn1": "10 Zn (4 at 2.57, 2 at 2.65 and 4 at 2.75 Å) and 2 La at 3.41 Å [icosahedron]", "Zn2": "8 Zn at 2.57 to 2.90 Å, 2 Al at 2.62 Å and 2 La at 3.32 Å [distorted icosahedron]", "Zn3": "11 Zn at 2.53 to 3.20 Å, 2 Al at 2.76 Å and 1 La at 3.18 Å", "Al": "8 Zn (4 at 2.62 and 4 at 2.76 Å), 2 Al at 2.65 Å and 2 La at 3.41 Å [icosahedron]"}, "lowest_mixture_of_other_formulas": [{"formula": "LaZn13", "space_group": "Fm-3c", "share_of_atoms": 0.783, "formation_energy_eV_per_atom": -0.249, "structure_is_from": "the Materials Project"}, {"formula": "Al", "share_of_atoms": 0.112}, {"formula": "LaZn2Al2", "space_group": "I4/mmm", "share_of_atoms": 0.105, "formation_energy_eV_per_atom": -0.507, "structure_is_from": "the Materials Project"}], "energy_above_that_mixture_meV_per_atom": 46}, "structure": {"cell": {"a": 5.299, "b": 12.559, "c": 12.57}, "sites": [["La", "4a", 0, 0, 0], ["Zn", "8d", 0.25, 0, 0.25], ["Zn", "16m", 0, 0.1107, 0.3859], ["Zn", "16m", 0, 0.1782, 0.1792], ["Al", "8e", 0.25, 0.25, 0]], "relaxed_in": "r²SCAN", "before_relaxation": {"source": "a calculated one from the Alexandria database", "space_group": "Fmmm", "cell": {"a": 5.318, "b": 12.772, "c": 12.785}, "sites": [["La", "4a", 0, 0, 0], ["Zn", "8d", 0.25, 0, 0.25], ["Zn", "16m", 0, 0.1094, 0.3876], ["Zn", "16m", 0, 0.1781, 0.1788], ["Al", "8e", 0.25, 0.25, 0]]}}, "notes_on_the_results": {"notes": ["The relaxed crystal is itself among the listed phases, one from Alexandria.", "No lower state came from starting with parallel spins."]}, "run_times": {"relaxation_and_ground_state": ["The learned potential PET-MAD, first guess at the structure, which DFT may not use (13 atoms): 10 s on 4 vCPUs (AMD EPYC).", "r²SCAN single point, 4 runs (13 atoms): from 11 s (160 k-points, light settings) to 19 s (160 k-points, spin-polarised, light settings) on 4 vCPUs (AMD EPYC), summing to 59 s.", "r²SCAN single point (13 atoms, 500 k-points): 10 s on 16 vCPUs (AMD EPYC).", "r²SCAN relaxation, 2 runs (13 atoms): 10 s (180 k-points, 5 steps) and 10 s (500 k-points, 4 steps) on 16 vCPUs (AMD EPYC).", "r²SCAN single point with band energies (13 atoms, 256 k-points, bands at 224 k-points): 13 s on 16 vCPUs (AMD EPYC).", "Together these used 16 vCPU-minutes."]}}